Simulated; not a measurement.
{"formula": "CePu3Br8", "space_group": "C2/m", "property": "relaxed structure and formation energy", "method": {"name": "r²SCAN+rVV10", "program": "dft", "known_error": "On compounds of Pa to Cm in our tests, with or without rVV10, it missed over 50 measured formation enthalpies by 0.07 to 0.08 eV per atom and 147 volumes by 2.2% on average. Its competing phases and elements may have used any of our builds. Put on one zero, their energies agreed within 0.13 meV per atom in nine of ten, but about one magnetic run in fifty ended in another state."}, "notes": ["DFT took every step of the relaxation. No distortion of lower symmetry was looked for, except any that an order of spins or orbitals brings, so the crystal may be unstable against one.", "The values with spin–orbit coupling rest on a further run, with no atom moved and the spins started along c. All the others leave it out. With Pa to Cm we haven't tested the coupling's effect on the formation energy against measurement, and it can differ much between functionals and between programs.", "The hull is built from a list of measured and predicted phases of these elements, in the same method. Most of those were relaxed by a learned potential and then loosely by DFT, which in a few left the potential's cell as it was.", "In our tests the cohesive energies of Th to Cm missed by up to 1 eV per atom.", "The density takes Pu's mass number as 244.", "A label such as Pu1 counts that element's sites, in the structure's order.", "The formation energy is relative to fcc Ce, distorted δ-Pu (not its usual form, antiferromagnetic in r²SCAN+rVV10, unlike the real metal) and solid Br₂.", "Our list of phases has no other structure of this formula, so none was compared.", "r²SCAN leaves the 4f electron of trivalent Ce at the Fermi level, which can make an insulator a metal. A partly filled 4f shell has several states in r²SCAN, and a calculation can end in one that is up to 0.1 eV per atom above the lowest.", "A partly filled 5f shell has several states in r²SCAN, and a calculation can end in one that is up to 0.1 eV per atom above the lowest, with another gap and another ranking of the magnetic orders. In our tests, r²SCAN's volumes for metals with moments on plutonium ran from 6% too small to 10% too large.", "The moments on plutonium are the spins alone, without the orbital moment, which opposes the spin and is usually as large or larger. The real moments on plutonium, and their order, may be quite different, and in many such metals they vanish. With five 5f electrons plutonium's real moment is about 1 μB at most, and with six it is zero, so a larger spin here doesn't mean a larger real moment.", "Plutonium has no stable isotope, so this crystal is radioactive.", "Without a U, r²SCAN+rVV10 can turn an insulating oxide or halide with moments into a metal.", "r²SCAN+rVV10 can give a metal moments that are too large, or that the real one lacks, and can choose the wrong order.", "The moment on Ce is the spin alone, without the orbital moment, which opposes the spin and is usually larger."], "caution": "Some of these results are doubtful; see the notes after them.", "structure": {"cell": {"a": 15.878, "b": 7.611, "c": 8.567, "beta": 130.34}, "sites": [["Ce", "2a", 0, 0, 0], ["Pu", "2b", 0, 0.5, 0], ["Pu", "4e", 0.25, 0.25, 0], ["Br", "4i", 0.2473, 0, 0.2687], ["Br", "4i", 0.2558, 0, 0.7356], ["Br", "8j", 0.0054, 0.2522, 0.732]], "relaxed_in": "r²SCAN+rVV10", "before_relaxation": {"source": "a calculated one from the Alexandria database", "space_group": "C2/m", "cell": {"a": 14.234, "b": 8.221, "c": 8.816, "beta": 123.22}, "sites": [["Ce", "2a", 0, 0, 0], ["Pu", "2b", 0, 0.5, 0], ["Pu", "4e", 0.25, 0.25, 0], ["Br", "4i", 0.2512, 0, 0.2451], ["Br", "4i", 0.2518, 0, 0.7599], ["Br", "8j", 0.0008, 0.252, 0.755]]}}, "values": {"formation_energy_eV_per_atom": -1.801, "energy_above_hull_meV_per_atom": 65, "cohesive_energy_eV_per_atom": 4.08, "band_gap_eV": 0.0, "states_at_fermi_level_per_eV_per_atom": 0.23, "unenhanced_sommerfeld_coefficient_mJ_per_K2_per_mol_of_atoms": 0.55, "density_g_per_cm3": 6.36, "volume_Å3_per_atom": 32.88, "magnetic_order": "antiferromagnetic", "kind_of_order_is_decided_in_this_method": true, "net_moment_μB_per_formula_unit": 0.0, "formation_energy_with_spin_orbit_eV_per_atom": -1.738, "band_gap_with_spin_orbit_eV": 0.0, "states_at_fermi_level_with_spin_orbit_per_eV_per_atom": 0.35, "dimensions_of_bonding": 2, "is_polar": false, "nearest_neighbours_Å": {"Pu–Br": 2.96, "Ce–Br": 3.0}, "neighbours": {"Ce": "6 Br (2 at 3.00 and 4 at 3.04 Å) and 2 Pu at 3.81 Å [CeBr₆ octahedron, angles 78 to 102°]", "Pu1": "6 Br (2 at 2.96 and 4 at 3.02 Å) and 2 Ce at 3.81 Å [PuBr₆ octahedron, angles 77 to 103°]", "Pu2": "6 Br (2 at 2.97 and 4 at 3.01 Å) [PuBr₆ octahedron, angles 79 to 101°]", "Br1": "1 Ce at 3.00 Å and 2 Pu at 3.01 Å", "Br2": "3 Pu (1 at 2.96 and 2 at 3.01 Å)", "Br3": "2 Pu at 2.97 and 3.02 Å and 1 Ce at 3.04 Å"}, "shortest_distances_of_other_pairs_Å": {"Pu–Pu": 3.81}, "lowest_mixture_of_other_formulas": [{"formula": "Pu3Br7", "space_group": "P6_3mc", "share_of_atoms": 0.655, "formation_energy_eV_per_atom": -1.907, "structure_is_from": "Alexandria"}, {"formula": "Ce2Br5", "space_group": "P2_1/m", "share_of_atoms": 0.292, "formation_energy_eV_per_atom": -2.117, "structure_is_from": "the Materials Project"}, {"formula": "Pu", "share_of_atoms": 0.054}], "energy_above_that_mixture_meV_per_atom": 65}, "notes_on_the_results": {"notes": ["The states at the Fermi level are averaged over about 0.1 eV. Its bands overlap so little that this average may be what gives it most of them, so they and the Sommerfeld coefficient are only rough.", "Through its 6 Br, Ce shares edges with 6 Pu. Through its 6 Br, each Pu shares edges with 2 Ce and 4 Pu.", "The strongest bonds, judged by their lengths, form layers, and the shortest contact between those is Br–Br at 3.87 Å.", "Started from a learned potential's guess instead, DFT relaxes the crystal into another form, which isn't clearly lower.", "Any gap is under 0.05 eV, as the valence and conduction bands touch or nearly do. DFT can miss strong correlation in the 5f bands of plutonium, so the real states at the Fermi level may be quite different.", "With spin–orbit coupling any gap is at most 0.01 eV."]}, "run_times": {"relaxation_and_ground_state": ["The learned potential PET-OMat, first guess at the structure, which DFT may not use (12 atoms): 10 s on 4 vCPUs (AMD EPYC).", "r²SCAN+rVV10 single point, 2 runs (12 atoms, spin-polarised): 12 min (24 k-points) and 13 min (3×3×3 k-mesh) on 4 vCPUs (Intel Xeon).", "r²SCAN+rVV10 single point, 65 runs (spin-polarised): from 54 s (12 atoms, 48 k-points, light settings) to 31 min (12 atoms, 240 k-points) on 16 vCPUs, summing to 7.9 h.", "r²SCAN+rVV10 single point (24 atoms, 108 k-points, spin-polarised): 24 min on 32 vCPUs (Intel Xeon).", "r²SCAN+rVV10 relaxation, 7 runs (spin-polarised): from 5.6 min (12 atoms, 48 k-points, 2 steps) to 18 min (24 atoms, 108 k-points, 5 steps) on 16 vCPUs (Intel Xeon), summing to 79 min.", "r²SCAN+rVV10 relaxation, 14 runs (spin-polarised): from 10 min (12 atoms, 6×6×6 k-mesh, 4 steps) to 4.5 h (24 atoms, 60 k-points, 18 steps) on 32 vCPUs, summing to 12 h.", "r²SCAN+rVV10 relaxation, with its SCF unconverged, 15 runs (spin-polarised): from 2.8 min (12 atoms, 48 k-points) to 46 min (24 atoms, 108 k-points) on 16 vCPUs, summing to 2.5 h.", "r²SCAN+rVV10 relaxation, stopped by an error (12 atoms, 48 k-points, spin-polarised): 2.8 min on 16 vCPUs (Intel Xeon).", "r²SCAN+rVV10 single point, with its SCF unconverged, 2 runs (spin-polarised, light settings): 2.5 min (12 atoms, 48 k-points) and 3.6 min (24 atoms, 24 k-points) on 16 vCPUs (Intel Xeon).", "r²SCAN+rVV10 relaxation, unfinished (24 atoms, 108 k-points, spin-polarised): 5.0 h on 32 vCPUs (Intel Xeon).", "r²SCAN+rVV10 single point with band energies, with its SCF unconverged, 2 runs (24 atoms, 120 k-points, spin-polarised): 7.8 min (bands at 20 k-points) and 9.9 min (bands at 103 k-points) on 16 vCPUs (Intel Xeon).", "r²SCAN+rVV10 single point with band energies, 2 runs (24 atoms, 120 k-points, spin-polarised): 29 min (bands at 20 k-points) and 40 min (bands at 103 k-points) on 16 vCPUs (Intel Xeon).", "r²SCAN+rVV10 single point with density of states (24 atoms, 30 k-points, 240-point k-mesh for the density of states, spin-polarised): 9.6 min on 16 vCPUs (Intel Xeon).", "r²SCAN+rVV10+SOC single point with density of states, with its SCF unconverged (24 atoms, 30 k-points, 240-point k-mesh for the density of states): 44 min on 16 vCPUs (Intel Xeon).", "r²SCAN+rVV10+SOC single point with density of states (24 atoms, 30 k-points, 240-point k-mesh for the density of states): 41 min on 32 vCPUs (AMD EPYC).", "r²SCAN+rVV10+SOC single point with band energies, with its SCF unconverged (24 atoms, 30 k-points, bands at 13 k-points): 73 min on 16 vCPUs (Intel Xeon).", "r²SCAN+rVV10+SOC single point with band energies (24 atoms, 30 k-points, bands at 13 k-points): 79 min on 16 vCPUs (Intel Xeon).", "Together these used 864 vCPU-hours."]}}